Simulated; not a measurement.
{"formula": "K3Sr2PuO6", "space_group": "C2/m", "property": "magnetic ground state among collinear orders", "method": {"name": "r²SCAN", "program": "dft", "known_error": "On compounds of Ce, Yb and the actinides in our tests, it told rightly whether a magnet has a net moment or is an antiferromagnet in 29 of 41, and gave moments to 30 of 43 that have no magnetic order."}, "notes": ["The moments are spins alone, and a site's is that within a sphere whose radius is about 0.4 of its atom's shortest bond.", "The values with spin–orbit coupling rest on a further run, with no atom moved and the spins started along c. All the others leave it out. A small change in an actinide's spin doesn't show that the coupling matters little.", "A partly filled 5f shell has several states in r²SCAN, and a calculation can end in one that is up to 0.1 eV per atom above the lowest, with another gap and another ranking of the magnetic orders.", "The moments on plutonium are the spins alone, without the orbital moment, which opposes the spin and is usually as large or larger. The real moments on plutonium, and their order, may be quite different, or they may vanish.", "The fillings of the 5f orbitals in these states weren't compared, so some of the difference between them may not be a coupling of the spins.", "r²SCAN puts the filled 5f levels of plutonium too high and the empty ones too low, so the real gap may be much wider than r²SCAN's, as it was by 1.5 to 2 eV in our tests of three dioxides."], "caution": "Some of these results are doubtful; see the notes after them.", "values": {"magnetic_order": "antiferromagnetic", "kind_of_order_is_decided_in_this_method": true, "net_moment_μB_per_formula_unit": 0.0, "site_moments_μB": {"Pu": [2.78, -2.78]}, "with_spin_orbit": {"sizes_of_spin_moments_μB": {"Pu": 2.59}}, "without_it_on_the_same_k_points": {"sizes_of_spin_moments_μB": {"Pu": 2.78}}, "list_of_orders": [{"order": "the ground state's order (spins opposed in 2/3 of the Pu–Pu pairs at 6.26 Å, none at 6.52 Å and all at 7.44 Å)", "energy_meV_per_magnetic_atom": -77}, {"order": "spins opposed in 2/3 of the Pu–Pu pairs at 6.26 Å, all at 6.52 Å and none at 7.44 Å", "energy_meV_per_magnetic_atom": -77}, {"order": "parallel spins", "energy_meV_per_magnetic_atom": 0}, {"order": "spins opposed in none of the Pu–Pu pairs at 6.26 Å, all at 6.52 Å and all at 7.44 Å", "energy_meV_per_magnetic_atom": 0.2}]}, "structure": {"cell": {"a": 6.26, "b": 10.839, "c": 6.522, "beta": 108.83}, "sites": [["K", "2a", 0, 0, 0], ["K", "4g", 0, 0.3337, 0], ["Sr", "4h", 0, 0.1668, 0.5], ["Pu", "2d", 0, 0.5, 0.5], ["O", "4i", 0.2745, 0, 0.6916], ["O", "8j", 0.2102, 0.3546, 0.6938]], "relaxed_in": "r²SCAN", "starting_structure": "a calculated one from the Alexandria database"}, "ground_state": {"method": "r²SCAN", "program": "dft", "energy_above_hull_meV_per_atom": 0}, "notes_on_the_results": {"notes": ["By their coarse meshes of k-points, the list's energies can be several meV off.", "Spins are opposed in 2/3 of the Pu–Pu pairs at 6.26 Å and in none at 6.52 Å. The spins form alternating (110) layers, 5.2 Å apart. With its spins parallel, the net moment is 3.00 μB per formula unit, which counts the spin outside the spheres too.", "This is the lowest state found from seven collinear starts. The list's distances and energies, per Pu, are from rougher runs with fewer k-points, on the structure relaxed from parallel spins. With the full k-points, and relaxed only where that promised a gain, this state lies 78 meV per Pu below parallel spins. Relaxing this order promised next to no gain, so its structure is the one to which the parallel start relaxed. The list leaves out further states, from +0.3 up."]}}